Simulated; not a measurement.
{"formula": "LaCr4Se8", "space_group": "R-3m", "property": "lattice thermal conductivity", "of": {"temperature_K": 300}, "method": {"name": "the phonons' Boltzmann equation with three-phonon, four-phonon and isotope scattering but none by electrons or spins, and wave-like tunnelling between branches, on forces from r²SCAN", "program": "The DFT code, phono3py 4.13 and FourPhonon 1.3, with our own scripts for the force constants", "known_error": "In our test on six metals, against the lattice's part in published calculations that have the electrons' scattering, three came within 15% and three were about 2 to 4 times too high, and four carbides and nitrides that we checked for their high values were 4 to 9 times too high."}, "notes": ["The crystal is taken as perfectly ordered, and any mixing of its elements on one kind of site, as in a solid solution, would usually lower the conductivity, and greatly if their masses differ widely.", "The conductivity is a mean over directions, for the perfect lattice as it is at 0 K, whether or not that survives to this temperature.", "The force constants were fitted to the forces in 88 randomly displaced supercells, without the long-range forces of Born charges, which need a gap.", "The forces are those of the ferromagnetic state that was calculated, at 0 K. Heat that the spins carry is left out, and so is their scattering of phonons. That scattering would lower the lattice's part, above all where the spins are disordered.", "In r²SCAN the crystal has no gap, or one of under 0.1 eV. Heat that electrons carry, which is most of a good metal's, is left out, and so is their scattering of phonons. In our test, InAs, InSb and black phosphorus, whose calculated gaps are under 0.1 eV, came within 13% of their measured conductivities. Cu, TiC and θ-TaN came within 15% of the lattice's part in published calculations that have that scattering, but W was 4 times as high. Al was about 2 to 3.5 times as high as published even without it. TiN, HfN, TaC and NbC, which were checked for their high values, were 4 to 9 times as high as published lattice parts.", "The strongest bonds set the cubic forces' share, which says little of a loosely held atom.", "The carriers' medians are weighted by the heat that each mode carries, and that of the free path needn't be the product of the other two. These medians follow whichever modes still carry the heat, so more scattering can raise them.", "The carriers' speed along a direction is only its part that way, and the figures that name no direction are of the mean.", "Branches are counted from the lowest at each wavevector.", "The phonons' mesh has 729 wavevectors, and a listed mode's share of the heat is that of all its equivalent wavevectors together. The modes nearest Γ also stand for the longer waves that the mesh misses, so their shares, and those of the lowest frequencies, depend on the mesh.", "Tunnelling between branches is in the conductivity, and is left out of the shares of the heat and of the medians.", "An element's sites are numbered in the order in which the structure lists them.", "The heat capacity and the diffusivity too are the vibrations' alone.", "The supercells' electrons are smeared by 0.2 eV, which weakens any anomaly that comes from the Fermi surface.", "Wavevectors q are in the reciprocal axes of the conventional cell.", "The remaining notes are on the crystal's structure and ground state.", "Without a U, r²SCAN can turn an insulating sulfide or selenide with moments into a metal, as r²SCAN did GaV₄S₈ in our tests, though most such metals had no gap in HSE06 either.", "r²SCAN can give a metal moments that are too large, or that the real one lacks, and can choose the wrong order."], "caution": "Some of these results are doubtful; see the notes after them.", "values": {"conductivity_W_per_m_K": 2.7, "conductivity_by_axis_W_per_m_K": {"a": 3.3, "b": 3.3, "c": 1.5}, "isotopically_pure_conductivity_W_per_m_K": 2.7, "conductivity_in_100_nm_grains_W_per_m_K": 1.9, "conductivity_by_axis_within_one_100_nm_grain_W_per_m_K": {"a": 2.3, "b": 2.3, "c": 0.91}, "frequency_below_which_heat_is_carried_in_100_nm_grains_cm-1": {"50%": 46, "90%": 107}, "percent_of_heat_by_the_lowest_three_branches_in_100_nm_grains": 69, "lattice_thermal_diffusivity_mm2_per_s": 1.7, "isochoric_heat_capacity_MJ_per_m3_K": 1.6, "heat_carriers": {"median_free_path_nm": 30, "median_speed_km_per_s": 1.9, "median_lifetime_ps": 16, "percent_of_heat_capacity_that_carries_half_the_heat": 1.3}, "heat_carriers_along_the_best_direction": {"median_speed_km_per_s": 1.5, "median_lifetime_ps": 15, "percent_of_heat_capacity_that_carries_half_the_heat": 0.87}, "heat_carriers_along_the_worst_direction": {"median_speed_km_per_s": 1.3, "median_lifetime_ps": 22, "percent_of_heat_capacity_that_carries_half_the_heat": 0.3}, "frequency_below_which_heat_is_carried_cm-1": {"50%": 41, "90%": 92}, "percent_of_heat_by_frequency_cm-1": {"0 to 20": 13, "20 to 40": 34, "40 to 60": 28, "60 to 80": 11, "80 to 100": 6, "100 to 120": 2, "120 to 140": 1, "over 140": 5}, "percent_of_heat_by_branch": {"1": 19, "2": 26, "3": 32, "4": 2, "5": 3, "6": 4, "7 to 39": 14}, "modes_that_carry_the_most_heat": [{"branch": 3, "at": "q = (1/9, 0, 0)", "equivalent_wavevectors": 6, "frequency_cm-1": 26, "speed_km_per_s": 4.3, "lifetime_ps": 49, "percent_of_heat": 6.9}, {"branch": 2, "at": "q = (1/9, 0, 0)", "equivalent_wavevectors": 6, "frequency_cm-1": 14, "speed_km_per_s": 2.5, "lifetime_ps": 69, "percent_of_heat": 3.4}, {"branch": 2, "at": "q = (0, 1/9, 1/3)", "equivalent_wavevectors": 6, "frequency_cm-1": 16, "speed_km_per_s": 2.0, "lifetime_ps": 100, "percent_of_heat": 2.6}, {"branch": 3, "at": "q = (1/9, 1/9, 0)", "equivalent_wavevectors": 6, "frequency_cm-1": 43, "speed_km_per_s": 3.9, "lifetime_ps": 28, "percent_of_heat": 2.4}, {"branch": 3, "at": "q = (1/9, 1/9, 1/3)", "equivalent_wavevectors": 12, "frequency_cm-1": 44, "speed_km_per_s": 3.4, "lifetime_ps": 20, "percent_of_heat": 2.3}, {"branch": 3, "at": "q = (1/9, 0, 1/3)", "equivalent_wavevectors": 6, "frequency_cm-1": 28, "speed_km_per_s": 3.4, "lifetime_ps": 32, "percent_of_heat": 2.3}, {"branch": 3, "at": "q = (0, 0, 1/3)", "equivalent_wavevectors": 2, "frequency_cm-1": 18, "speed_km_per_s": 3.2, "lifetime_ps": 80, "percent_of_heat": 2.1}, {"branch": 3, "at": "q = (2/9, 0, 0)", "equivalent_wavevectors": 6, "frequency_cm-1": 49, "speed_km_per_s": 3.7, "lifetime_ps": 24, "percent_of_heat": 1.7}], "heat_capacity_weighted_anharmonic_linewidth_percent_of_frequency": 1.3, "cubic_forces_at_classical_thermal_displacements_percent_of_harmonic": 19, "four_phonon_percent_of_heat_carrying_phonons_scattering": 6, "tunnelling_percent_of_conductivity": 4}, "structure": {"cell": {"a": 7.294, "c": 20.762}, "sites": [["La", "3a", 0, 0, 0], ["Cr", "3b", 0, 0, 0.5], ["Cr", "9d", 0.5, 0, 0.5], ["Se", "6c", 0, 0, 0.2353], ["Se", "18h", 0.1635, 0.8365, 0.5681]], "relaxed_in": "r²SCAN", "starting_structure": "a calculated one from the Alexandria database"}, "ground_state": {"method": "r²SCAN", "program": "dft", "energy_above_hull_meV_per_atom": 48, "magnetic_order": "ferromagnetic", "kind_of_order_is_decided_in_this_method": false}, "notes_on_the_results": {"notes": ["Its phonons live so long that scattering by electrons, which is left out, may well dominate. So the conductivity may be several times too high, and fall too fast with temperature.", "The conductivity would be 7% higher without four-phonon scattering, and 1% higher in the relaxation-time approximation.", "Our own correction for the longest sound waves, which phono3py's mesh samples poorly, gives 10% of the conductivity.", "The grains' walls are taken to scatter every phonon. The conductivity in grains includes 0.11 W/(m K) of tunnelling, which was calculated again with the walls' scattering added to the modes' widths. The values by axis within one grain include tunnelling.", "Tunnelling isn't calculated again for the mean values without four-phonon scattering and with one isotope of each element, but is held at 0.11 W/(m K).", "By the fitted force constants, the lowest optical mode at Γ is 62 cm⁻¹, moving the atoms mostly perpendicular to c, with 61% of its kinetic energy on La and 31% on Se (16% on Se2 and 15% on Se1); and the lowest mode of the waves that double the cell, at q = (0, 1/2, 1), is 30 cm⁻¹, with 45% of its kinetic energy on La, 42% on Se (40% on Se2) and 13% on Cr. Under 40 cm⁻¹ the fit can be off by tens of cm⁻¹, and can hide a weak instability. A mode can be low because its atoms are heavy, so these shares needn't show which atom is held most loosely.", "A separate calculation of its harmonic spectrum, by frozen waves, found no imaginary mode at its own wavevectors.", "The remaining notes are on the crystal's structure and ground state.", "The magnetic order is undecided, since the lowest states are too close to rank with confidence.", "The ground state's Fermi level lies about 0.3 eV below a gap of about 0.8 eV, with 1 hole between them for every 13 atoms."]}, "run_times": {"this_property": ["Drawing of randomly displaced supercells: 1 s on 4 vCPUs (AMD EPYC).", "r²SCAN single point, 92 runs (spin-polarised): from 39 s (52 atoms, 12 k-points) to 4.3 min (65 atoms, 24 k-points) on 16 vCPUs, summing to 2.4 h.", "phono3py and FourPhonon, phonon Boltzmann transport with three-phonon scattering and randomly sampled four-phonon processes, after a fit of force constants to given forces (13 atoms, 729 three-phonon q-points): 5.5 min on 16 vCPUs (AMD EPYC).", "Together these used 40 vCPU-hours."]}}